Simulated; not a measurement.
{"formula": "CaB4O7", "space_group": "Pmn2_1", "property": "doping limits", "method": {"name": "r²SCAN supercells of the charged native defects, at one k-point, corrected for their size, and set against HSE06's band edges", "program": "VASP 6.6.1, with our DFT code for the band edges and the permittivity, and pydefect 0.10.1 for the correction", "known_error": "Where two crystals' limits differed by 0.75 eV or more, the one with the lower value had reached the higher measured carrier density in 26 of 26 p-type pairs, mostly against three oxides, and 36 of 47 n-type ones, and in wide gaps the limits can be too hopeful by 0.7 eV or more."}, "notes": ["The limits are from vacancies of Ca, B and O; interstitial Ca, B and O; the antisites O on Ca, O on B, Ca on O and B on O. Of the sites of O, only three were calculated. Net charges are in brackets, with any spin. With its electrons paired, each is taken at its usual charges, or, if it has none, at growing charges of both signs, up to one that is too great for it, and beyond 4 only as far as its ions' full charges lead. Unpaired electrons are tried where one of those states has a level for them. A listed state needn't be the defect's stable one anywhere in the gap, and at a high charge may include carriers that the host traps beside it. The supercell has 120 atoms, and its images lie 9.5 Å apart. There, at one mean-value k-point, away from Γ, VASP relaxed 108 defect structures with PBEsol, and then, with r²SCAN, each defect's best at each charge that it held. A relaxation stops, often at its first step in the second functional, once it is predicted to gain under 4 meV more in the first or 8 meV in the second, and that gain is counted. One that runs out of steps may have up to 50 meV left. The size correction (after Kumagai and Oba) uses a static permittivity of 9.9 to 13.5 by axis.", "A limit is the Fermi level at which the first of these native defects costs nothing, and says nothing of whether a dopant dissolves or is shallow.", "The remaining notes are on the crystal's structure and ground state.", "A real form can lie above another if it is made at high pressure or temperature. DFT can also misrank two forms, as r²SCAN puts rutile above anatase, and hcp Co above bcc.", "The gap in r²SCAN is typically 20 to 30% too narrow, by our tests."], "caution": "Some of these results are doubtful; see the notes after them.", "structure": {"cell": {"a": 10.583, "b": 4.367, "c": 4.192}, "sites": [["Ca", "2a", 0, 0.1955, 0], ["B", "4b", 0.1206, 0.6731, 0.4933], ["B", "4b", 0.2493, 0.8218, 0.0164], ["O", "2a", 0, 0.7831, 0.6033], ["O", "4b", 0.1336, 0.7229, 0.1529], ["O", "4b", 0.1378, 0.3522, 0.5704], ["O", "4b", 0.2251, 0.8629, 0.6571]], "relaxed_in": "r²SCAN", "starting_structure": "a calculated one from the Materials Project"}, "values": {"host_band_gap_eV": 8.59, "p_type_limit_above_valence_band_eV": 1.22, "n_type_limit_below_conduction_band_eV": 3.43, "growth_for_these_limits": "the best for each doping", "are_only_lower_bounds": true}, "ground_state": {"method": "r²SCAN", "program": "our DFT code", "energy_above_hull_meV_per_atom": 6, "magnetic_order": "none"}, "notes_on_the_results": {"notes": ["Aligned by the mean electrostatic potential, HSE06's valence-band top lies 0.89 eV below r²SCAN's, and its conduction-band bottom 0.56 eV above r²SCAN's, whose gap is 7.13 eV with the supercell's settings. The chemical potentials are bounded by the crystal's competing phases, calculated in our DFT code with r²SCAN at 0 K, and by O₂ at 1000 K and 1 bar, with free energies from CODATA and the NIST-JANAF tables. Any lower form of its own formula is ignored. These energies put the crystal 2 meV per atom above its competing phases of other formulas, which is within the functional's error, so it is taken as level with them, which narrows the chemical potentials' range or fixes them.", "p-type limit: 1.22 eV, counted from the valence-band top into the gap. With the Fermi level there, the O vacancy (2+) costs nothing. This is with chemical potentials, counted from the elements at 0 K, of −6.74 eV for Ca, −4.78 eV for B and −1.10 eV for O, in equilibrium with O₂ gas at 1000 K and 1 bar, solid Ca₂B₆O₁₁ from the Materials Project and solid CaB₆O₁₀ from the Materials Project.", "In that growth, with the Fermi level at the valence-band top, the formation energies, in the order in which the donors would pin it, are −2.43 eV for the O vacancy (2+), −2.80 eV for interstitial B (3+), −2.22 eV for B on O (5+), −0.55 eV for Ca on O (4+), 0.44 eV for B on O (4+, spin 1/2), 0.77 eV for interstitial B (2+, spin 1/2), 2.60 eV for B on O (3+), 3.30 eV for Ca on O (3+, spin 1/2), 2.48 eV for interstitial Ca (2+), 1.90 eV for the O vacancy (+, spin 1/2), 5.35 eV for O on B (2+, spin 1/2), 6.24 eV for B on O (2+, spin 1/2), 6.63 eV for Ca on O (2+), 6.15 eV for O on Ca (+, spin 1/2), 6.28 eV for O on B (+), 8.44 eV for interstitial Ca (+, spin 1/2), 8.78 eV for B on O (+) and 11.83 eV for Ca on O (+, spin 1/2). Around the O vacancy (2+), its 2 nearest B (at first 1.44 Å away) move about 0.45 Å outwards.", "n-type limit: 3.43 eV, counted from the conduction-band bottom into the gap. With the Fermi level there, the Ca vacancy (2−) costs nothing. This is with chemical potentials, counted from the elements at 0 K, of −3.68 eV for Ca, −0.18 eV for B and −4.17 eV for O, in equilibrium with solid Ca₂B₆O₁₁ from the Materials Project, solid CaB₆O₁₀ from the Materials Project and solid B₆O from the Materials Project.", "In that growth, with the Fermi level at the conduction-band bottom, the formation energies, in the order in which the acceptors would pin it, are −6.86 eV for the Ca vacancy (2−), −8.45 eV for the B vacancy (3−), −10.03 eV for O on Ca (4−), −10.09 eV for O on B (5−), −5.16 eV for O on Ca (3−, spin 1/2), −3.03 eV for the B vacancy (2−, spin 1/2), −5.73 eV for O on B (4−, spin 1/2), −3.35 eV for B on O (3−), −1.97 eV for B on O (2−, spin 1/2), −1.11 eV for interstitial O (2−), −1.16 eV for O on B (3−), 1.52 eV for O on Ca (2−), 0.82 eV for B on O (−), 1.02 eV for the Ca vacancy (−, spin 1/2), 4.13 eV for Ca on O (3−, spin 1/2), 6.59 eV for Ca on O (4−), 3.78 eV for O on B (2−, spin 1/2), 7.70 eV for Ca on O (2−), 4.54 eV for interstitial O (−, spin 1/2), 5.44 eV for O on Ca (−, spin 1/2), 7.85 eV for Ca on O (−, spin 1/2) and 8.75 eV for O on B (−). Where a defect costs more at a greater charge, by these energies it never takes that charge with the Fermi level in the gap. For a lower form of O on B (3−) and a lower form of Ca on O (4−) there is only a rough estimate from PBEsol, by which each would pin the Fermi level later. Around the Ca vacancy (2−), its 9 nearest O (at first 2.42 to 2.88 Å away) move about 0.1 Å outwards.", "HSE06 often falls short in a gap this wide. DD-RSH-CAM, a hybrid whose exact exchange follows the crystal's screening in r²SCAN, puts the band edges 11.0 eV apart, by our DFT code and without spin–orbit coupling. In oxides that is often 0.5 eV or more too wide. With its edges in place of HSE06's, the same defects would give a p-type limit of 2.70 eV and an n-type limit of 4.39 eV. That can't be trusted across so large a difference, but the limits from HSE06 are probably too hopeful.", "O on Ca (2+) and O on B (3+) are left out, since each doesn't hold that charge here, and takes electrons from the valence band or from distant atoms. Ca on O (5−) is left out, since it gave no energy, so a limit may in truth lie deeper in the gap. Whether a defect holds a charge was tested only in PBEsol or r²SCAN, so a state that is left out might be held with the Fermi level between r²SCAN's band edge and HSE06's. One of the runs for O on Ca (4−) gave no usable energy, so a cheaper form may have been missed. A hole or an electron in a wide orbital that is made of a band's own states is taken to move with that band's edge from r²SCAN to HSE06. The formation energies above include that change, which is 0.89 eV for O on Ca (+, spin 1/2) and 0.89 eV for the Ca vacancy (−, spin 1/2).", "The remaining notes are on the crystal's structure and ground state.", "The crystal lies 6 meV per atom above another structure of this formula, one from the Materials Project in space group P2_1/c."]}, "run_times": {"this_property": ["Our DFT code, r²SCAN single point (24 atoms, 60 k-points): 12 s on 4 vCPUs (AMD EPYC).", "Our DFT code, HSE06 single point with band energies (24 atoms, 36 k-points, bands at 2 k-points): 41 s on 16 vCPUs (AMD EPYC).", "Our DFT code, r²SCAN single point with band energies (24 atoms, 147 k-points, bands at 4 k-points): 20 s on 4 vCPUs (AMD EPYC).", "Our DFT code, r²SCAN DFPT Γ-point phonons, permittivity and Born charges with their ground state (24 atoms, 60 k-points, further k-points of its own for the field's response): 46 s on 16 vCPUs (AMD EPYC).", "pydefect, finite-size charge corrections, 147 runs: 2 to 3 s each on 4 vCPUs, summing to 5.9 min.", "Our DFT code, r²SCAN DFPT permittivity and Born charges with their ground state (24 atoms, 60 k-points, further k-points of its own for the field's response): 16 s on 16 vCPUs (AMD EPYC).", "Our DFT code, RPA@r²SCAN dielectric matrix at one q-point with its ground state (24 atoms, 4 k-points, 808 empty bands, 150 eV screening cutoff): 20 s on 16 vCPUs (AMD EPYC).", "Our DFT code, DD-RSH-CAM single point (24 atoms, 36 k-points): 42 s on 16 vCPUs (AMD EPYC).", "Our DFT code, DD-RSH-CAM's screened stand-in single point with band energies (24 atoms, 36 k-points, bands at 2 k-points): 70 s on 16 vCPUs (AMD EPYC).", "Its runs, timed or not, include those on the perfect crystal, and any on an element, but not those behind its hull of competing phases."]}}